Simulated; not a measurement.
{"formula": "V4CH3", "space_group": "R-3m", "property": "plasma frequency and Fermi velocity", "method": {"name": "r²SCAN", "program": "The DFT code and BoltzTraP2 26.3.1", "known_error": "In our tests on 28 metals, its plasma frequencies missed the measured ones by 13% in the median and were mostly too high, most of all in the magnets Fe and FeSn, at 1.7 and 2.6 times the measured."}, "notes": ["BoltzTraP2 interpolated the bands from 338 irreducible k-points. The sums over the Fermi surface are at 300 K, without spin–orbit coupling. The plasma frequency is Drude's, unscreened. All electrons are taken to have one mean free path λ, which isn't calculated. Correlations that make electrons heavier are left out.", "These are the figures of the magnetic order that is given, and can change much with that order."], "caution": "The crystal's structure or ground state is in some doubt; see the notes after the results.", "values": {"plasma_frequency_eV": 3.18, "rms_fermi_velocity_1e5_m_per_s": 2.32, "resistivity_times_mean_free_path_1e-16_ohm_m2": 12.1, "lowest_plasma_frequency_eV": 2.54, "highest_plasma_frequency_eV": 3.45, "resistivity_times_mean_free_path_along_best_axis_1e-16_ohm_m2": 10.4, "resistivity_times_mean_free_path_along_worst_axis_1e-16_ohm_m2": 17.6, "spin_polarisation_of_current_percent": -13}, "structure": {"cell": {"a": 2.86, "c": 27.151}, "sites": [["V", "6c", 0, 0, 0.1265], ["V", "6c", 0, 0, 0.3748], ["C", "3a", 0, 0, 0], ["H", "3b", 0, 0, 0.5], ["H", "6c", 0, 0, 0.247]], "relaxed_in": "r²SCAN", "starting_structure": "a calculated one, made by putting other elements into a structure from the Materials Project or the Crystallography Open Database and relaxing it with the learned potential PET-OMat"}, "ground_state": {"method": "r²SCAN", "program": "dft", "energy_above_hull_meV_per_atom": 67, "magnetic_order": "ferromagnetic", "kind_of_order_is_decided_in_this_method": false}, "notes_on_the_results": {"notes": ["The plasma frequency is 3.45 eV in the ab plane and 2.54 along c, with a root mean square of 3.18.", "The resistivity times λ is 10.4 × 10⁻¹⁶ Ω m² in the ab plane and 17.6 along c, with a harmonic mean of 12.1.", "The mean plasma frequency is 2.09 eV for the majority spin and 2.39 eV for the minority spin, which add in squares. In these sums the two spins have 0.24 and 0.34 states per eV and atom, with root-mean-square velocities of 2.38 and 2.27 × 10⁵ m/s. With one relaxation time, the current's spin polarisation is 13%, in favour of the minority spin.", "The remaining notes are on the crystal's structure and ground state.", "Another structure of this formula, one from Alexandria in space group P2/c, lies 8 meV per atom below the crystal.", "The magnetic order is undecided, since the lowest states are too close to rank with confidence. DFT often gives a metal weak moments that the real one lacks, so this one's may not be real."]}, "run_times": {"this_property": ["r²SCAN single point with band energies, 3 runs (8 atoms, 1,568 k-points, spin-polarised): from 10 s (bands at 130 k-points) to 16 s (bands at 320 k-points) on 16 vCPUs (Intel Xeon), summing to 42 s.", "BoltzTraP2, band interpolation and Boltzmann transport, 2 runs (8 atoms, 15 bands): 10 s (130 irreducible k-points) and 10 s (338 irreducible k-points) on 4 vCPUs (Intel Xeon).", "Together these used 13 vCPU-minutes."]}}